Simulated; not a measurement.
{"formula": "La6RuRhIr2", "space_group": "R3", "property": "Mössbauer parameters", "of": {"nucleus": "99Ru"}, "method": {"name": "r²SCAN", "program": "dft", "known_error": "In our tests its isomer shifts missed 11 measured ones by 0.06 mm/s on average, of a range of 1.9."}, "notes": ["The parameters are for atoms at rest. Velocities are for the γ ray of 89.4 keV. The coupling is eQVzz, for the excited level's tabulated quadrupole moment Q of +231 mb (Stone, IAEA, INDC(NDS)-0833, 2021).", "The isomer shift is against Ru metal, from the density at the nucleus by a straight line that is fitted to the measured shifts of 11 sites. Four of those are complex ions, which we calculated in salts of our own choice. We haven't compared this nucleus's calculated couplings with measured ones.", "Spin–orbit coupling is left out, which can move the gradients at and beside Ir. In our tests it moved some heavy elements' by next to nothing, and Bi's in Bi₂Se₃ by over half."], "values": {"sites": {"Ru": {"isomer_shift_mm_per_s": 0.13, "quadrupole_coupling_mm_per_s": -0.42, "Vzz_1e21_V_per_m2": -5.47, "asymmetry": 0, "Vzz_axis": "along c (towards a neighbouring Ir)"}}}, "structure": {"cell": {"a": 7.222, "c": 19.573}, "sites": [["La", "9b", -0.0029, 0.6621, 0], ["La", "9b", -0.0003, 0.33, 0.5015], ["Ru", "3a", 0, 0, 0.5882], ["Rh", "3a", 0, 0, 0.0863], ["Ir", "3a", 0, 0, 0.2483], ["Ir", "3a", 0, 0, 0.7503]], "relaxed_in": "r²SCAN", "starting_structure": "a calculated one from the Alexandria database"}, "ground_state": {"method": "r²SCAN", "program": "dft", "energy_above_hull_meV_per_atom": 36, "magnetic_order": "none"}, "notes_on_the_results": {"notes": ["By Löwdin's projections, Ru's d orbitals hold 7.61 electrons, and dxy + dx²−y² − (dxz + dyz)/2 − dz² is +0.05, with z along the axis of Vzz. These counts move charge from anions to cations, so they compare only between sites with like neighbours, and to about 0.03 electron. A positive imbalance makes Vzz more positive, but uneven p orbitals, which aren't counted, often outweigh it."]}, "run_times": {"this_property": ["r²SCAN single point with electric field gradients, 2 runs (10 atoms): 28 s (9×9×9 k-mesh) and 70 s (12×12×12 k-mesh) on 16 vCPUs (AMD EPYC).", "r²SCAN single point (10 atoms, 7×7×7 k-mesh): 22 s on 16 vCPUs (AMD EPYC).", "Together these used 32 vCPU-minutes."]}}